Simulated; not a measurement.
{"formula": "La3Al5S12", "space_group": "Ia-3d", "property": "orbital make-up of the electronic states", "method": {"name": "r²SCAN, with Löwdin's projections of the states", "program": "our DFT code", "known_error": "In our tests on 61 crystals, our DFT code and VASP agreed within 0.05 eV on a centre and 1 point on a share nine times in ten, but another choice of orbitals often changes a share by 10 to 60% of itself, and typically moves a centre by 0.1 eV, or by 0.3 for an early metal's d and 0.7 for a metal's p."}, "notes": ["Our DFT code projects the states on free atoms' orbitals, made orthogonal by Löwdin's method, and our own script averages over energy, so counts and shares are approximate.", "A shell's centre is the mean energy of the middle 80% of its filled states, over all its element's atoms, and its marks are the means around their 10% and 90% points. Its count includes its share of the bonds, so a formally empty shell has one too.", "Energies are from the valence-band top, and states are counted down to −12 eV, or −17 for La 5d, Al 3p and S 3p. A shell may have gaps between its marks, so its centre is a mean and needn't be a level. Weight in a distant band can pull a mark far out, and the centre too.", "The shares of the highest filled and the lowest empty state are means over any states that are degenerate with them. Those within 0.3 eV can differ, since a flatter band nearby can outweigh that state.", "The rest of the states lies in shells that aren't named, such as most elements' outer s, or in no orbital, as between the atoms. Most metals' empty p shells aren't projected on, so their neighbours' counts and shares take in part of that weight.", "The d shell of La is wide enough to take in part of the neighbours' states, so its weight in the filled states can be too high.", "The f shell of La is empty in the free atom, so its count is mixed in from other states, and its weight in the filled states depends much on the projection.", "r²SCAN puts the empty f levels of La too low, so their share of the lowest empty states can be too high.", "The remaining notes are on the crystal's structure and ground state.", "The gap in r²SCAN is typically 20 to 30% too narrow, by our tests."], "structure": {"cell": {"a": 15.182}, "sites": [["La", "24c", 0.125, 0, 0.25], ["Al", "16a", 0, 0, 0], ["Al", "24d", 0.375, 0, 0.25], ["S", "96h", 0.0315, 0.0538, 0.6475]], "relaxed_in": "r²SCAN", "starting_structure": "a calculated one from the Open Quantum Materials Database"}, "values": {"filled_shells": {"La 5d": {"electrons_per_atom": 1.6, "centre_eV": null, "lower_mark_eV": null, "upper_mark_eV": -0.7}, "La 4f": {"electrons_per_atom": 0.2, "centre_eV": -1.14, "lower_mark_eV": -4.6, "upper_mark_eV": -0.3}, "Al 3p": {"electrons_per_atom": 1.6, "centre_eV": null, "lower_mark_eV": null, "upper_mark_eV": -1.7}, "S 3p": {"electrons_per_atom": 4.8, "centre_eV": -1.96, "lower_mark_eV": -4.5, "upper_mark_eV": -0.5}}, "shares_within_0.3_eV_of_the_valence_band_top_percent": {"S 3p": 90, "La 5d": 3, "La 4f": 2, "Al 3p": 1, "the rest": 3}, "shares_within_0.3_eV_of_the_conduction_band_bottom_percent": {"La 5d": 48, "La 4f": 8, "S 3p": 7, "Al 3p": 7, "the rest": 29}, "shares_of_the_highest_filled_state_percent": {"S 3p": 93, "La 4f": 2, "La 5d": 2, "the rest": 2}, "shares_of_the_lowest_empty_state_percent": {"La 5d": 67, "S 3p": 1, "the rest": 32}}, "ground_state": {"method": "r²SCAN", "program": "our DFT code", "energy_above_hull_meV_per_atom": 0, "magnetic_order": "none"}, "notes_on_the_results": {"notes": ["Part of La 5d lies far down, among the s bands, which pull its lower mark down to −11.6 eV, and can pull its centre too, which comes out at −3.07 eV, so neither is given as a value.", "Part of Al 3p lies far down, among the s bands, which pull its lower mark down to −12.4 eV, and can pull its centre too, which comes out at −6.22 eV, so neither is given as a value."]}, "run_times": {"this_property": ["Our DFT code, r²SCAN single point with density of states (80 atoms, 3×3×3 k-mesh, 6×6×6 k-mesh for the density of states): 4.3 min on 16 vCPUs (Intel Xeon)."]}}